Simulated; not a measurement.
{"title": "OH• taking H from (*Ge)₂(*SiH)GeH, on Si₀.₅Ge₀.₅(100)-(2×1), with one H on each dimer atom", "sort": "abstraction by a radical", "process": "chemical etching, by neutral molecules or atoms in a vacuum, with no ions, light or solvent", "equation": "(*Ge)₂(*SiH)GeH + OH(g) → (*Ge)₂(*SiH)Ge• + H₂O(g)", "notation": "A star marks an atom that is bound to the rest of the solid, a dot a dangling bond, and (g) one molecule or atom in the gas.", "surface": "Si₀.₅Ge₀.₅(100)-(2×1), with one H on each dimer atom.", "molecules": ["OH, hydroxyl radical"], "series": [{"series": "A radical takes an atom from the surface (the surface: Si₀.₅Ge₀.₅(100)-(2×1), with one H on each dimer atom; the site: 1; the bond: to H; the atom's end groups: H; the atom's bonds to the solid: 3)", "what_changes": "the etchant", "here": "OH"}, {"series": "A radical takes an atom from the surface (the etchant: OH; the atom's end groups: H; the atom's bonds to the solid: 3; the kind of bond: an end group's)", "what_changes": "the surface and its site", "here": "Si₀.₅Ge₀.₅(100)-(2×1), with one H on each dimer atom; site 1; (*Ge)₂(*SiH)GeH; bond to H"}], "method": {"slab": "The slab was cut from the bulk crystal, with 7 atomic layers and an H-capped back. The lowest 2 layers and their H are held. For this record DFT relaxed all but the 32 held atoms of the slab's 80 (Ge₂₈Si₂₈H₂₄), in a periodic cell of 11.07 by 11.07 Å at 90° (1.22 nm²) that is 27.5 Å high. The cell's sides and the held atoms' places were set beforehand, with our DFT code, another plane-wave PAW code.", "dft": "Plane-wave PAW DFT in VASP 6.6.1, with a cutoff of 500 eV, a 2×2 mesh of k-points shifted from Γ by 0.5 and 0.5 of a step, Gaussian smearing of 0.01 eV and a dipole correction. Each gas is one molecule in a box, at the same cutoff. The PAW datasets are VASP's Ge_GW, Ge_d, H_GW, O_GW_new and Si, whose projectors are applied in real space on slabs. Of an element's two, the one with the d shell as valence is for its atoms in the bonds that the search named, those that leave, those bound to N, O or F before the step, and a gas's. Structures were converged on r²SCAN+rVV10's own forces, to 0.03 eV/Å unless a doubt says otherwise, by our optimiser, in which a learned potential only chooses the next point. Each energy is then a single point from a fresh start, with its total moment held at a whole number. Where a closed shell on a slab had orbitals that polarise easily, or a narrow gap, a start with opposed moments was tried too, and a triplet if that won, if the gap was narrow or, in r²SCAN+rVV10, if one atom had filled and empty levels close together. A molecule with a small gap was tried at other total moments. Other methods began from r²SCAN+rVV10's moments, and on a slab kept an open shell's total. The lowest state is given, and that search can miss a lower one. The values in HSE06-D3(BJ), rev-vdW-DF2 and RPBE are such single points on r²SCAN+rVV10's structures, and not those methods' own minima or saddles. RPBE has no dispersion term, so can put a state that dispersion binds, as it does a large adsorbed molecule, far too high. Short launches in RPBE start each run, seed its spins, and print the charges of r²SCAN+rVV10's orbitals, which they then hold still. Their energies and forces, of which VASP can warn, aren't used. HSE06's exact exchange is on VASP's coarser grid (PRECFOCK = Fast), which by an estimate puts about 1% of such cases off by 0.02 to 0.05 eV, or over 10% of a small value.", "search": "Paths were searched with the potential PET-MAD (PET-MAD-S 1.6, learned from r²SCAN without spin), with D3(BJ) added. From 1 choice of reacting atoms it relaxed 132 poses with the bonds half made, tried to climb from 18 of them to saddles, and drove the bonds from 10 other starts, and found 14 paths, repeats included. One of the lowest paths was then tried in DFT. A lower path, or another reaction altogether, may exist. Any barrier between the gas and the path's start wasn't searched for in DFT. Beside those counts, a second search from 40 new starts, with another learned potential, offered DFT no further path. The lowest product was also sought by a second search, from new starts.", "zero_point_terms": "They are harmonic, from the vibrations of 8 atoms at and around the reacting bonds, with all the others held. DFT's are from central differences of 0.03 Å, which soften the turning of an X–H, so that a free H₂'s or HF's reads up to about 200i cm⁻¹. "}, "known_errors": ["For five abstractions of H from silanes and germane by H or Br atoms in the gas, whose measured activation energies are 0.03 to 0.22 eV, r²SCAN+rVV10 and HSE06-D3(BJ) gave no barrier, and CCSD(T) on r²SCAN+rVV10's paths was 67% too low, so all missed our mark. These checks, and any counts of repeated searches, are from calculations in our DFT code, another code. The quickest 26 of 28 steps that were searched afresh in both codes had the same sort of outcome, though in one a search found only a part of the path. Their r²SCAN+rVV10 barriers and other energies differed by a mean 0.018 eV (under 2%), and by at most 0.05 eV but for two reaction energies (0.13 and 0.28 eV), whose searches probably found different products. The other 2 weren't compared.", "In a random 44 steps with a whole barrier, a harder search from another seed moved that by a mean 0.04 eV (3%), and lowered no highest saddle by over 0.05 eV, but in two it found only a barrier 0.3 or 0.5 eV (5 or 48%) higher. Of eight with a partial or stray path, it lowered one by 1.05 eV (75% of those barriers' mean). Of 11 with no barrier, it gave a saddle in one. ", "Energies are electronic ones, extrapolated to no smearing, with no zero-point, thermal or entropy terms and no spin–orbit coupling. They hold for this slab and coverage, and the slab's size wasn't varied for this case."], "doubts": ["Semilocal DFT spreads an unpaired electron too widely, which usually lowers a radical's barriers, and can remove them.", "The alloy is one random arrangement, with each layer half Ge and every dimer Si–Ge, whereas Ge gathers at a real face.", "Some of these results are doubtful; see the notes after them."], "reacting_bonds": {"mechanism_searched": "The radical takes H from Ge, and leaves with it.", "site_and_mechanism": "directly", "bonds_to_form": ["O81–H76"], "bonds_to_break": ["Ge52–H76"]}, "outcome": "No barrier was found along this path. DFT followed it downhill to the reacted state. It starts 0.08 eV below the reactants apart, with the gas's nearest atom 2.6 Å from one of the surface's. The step's largest rise is from the path's end to the products apart.", "values": [{"quantity": "barrier from the path's start to its end", "definition": "No saddle was found, in r²SCAN+rVV10. The other methods didn't test that.", "eV": null, "withheld_because": ["The r²SCAN+rVV10 single point of the path's start gave no energy. Its self-consistent calculation didn't converge."]}, {"quantity": "largest rise", "definition": "Each method's own largest rise from one state to a later one, between the reactants and the products, among the states that it calculated. In r²SCAN+rVV10 it's from the path's end to the products apart.", "eV": null, "withheld_because": ["The r²SCAN+rVV10 single point of the path's start gave no energy. Its self-consistent calculation didn't converge."]}, {"quantity": "reaction energy", "definition": "The energy of the products apart less that of the reactants apart. It's negative where the step releases energy. The surface after was relaxed from this path's end, and may not be in its lowest form.", "eV": {"r²SCAN+rVV10": -2.07, "HSE06-D3(BJ)": -2.11, "rev-vdW-DF2": -2.3, "RPBE": -2.22}, "agreement": "The slab's 3 methods with dispersion agree on the sign, and span 0.23 eV, or 11% of r²SCAN+rVV10's value. RPBE, without dispersion, has the same sign as r²SCAN+rVV10.", "zero_point_term_to_add_eV": {"r²SCAN+rVV10": 0.15}}, {"quantity": "reaction energy before anything leaves", "definition": "The energy of the path's end less that of the reactants apart.", "eV": {"r²SCAN+rVV10": -2.33, "HSE06-D3(BJ)": -2.35, "rev-vdW-DF2": -2.53, "RPBE": -2.13}, "agreement": "The slab's 3 methods with dispersion agree on the sign, and span 0.20 eV, or 9% of r²SCAN+rVV10's value. RPBE, without dispersion, has the same sign as r²SCAN+rVV10.", "zero_point_term_to_add_eV": {"r²SCAN+rVV10": 0.19}}, {"quantity": "desorption energy of what leaves", "definition": "The energy of the products apart less that of the path's end. It includes the surface's relaxation afterwards, and no barrier to it was searched for.", "eV": {"r²SCAN+rVV10": 0.26, "HSE06-D3(BJ)": 0.24, "rev-vdW-DF2": 0.23, "RPBE": -0.09}, "agreement": "The slab's 3 methods with dispersion agree on the sign, and span 0.03 eV, or 12% of r²SCAN+rVV10's value. RPBE, without dispersion, has the opposite sign to r²SCAN+rVV10.", "zero_point_term_to_add_eV": {"r²SCAN+rVV10": -0.04}}], "notes": ["A separate search over sites and conformers found no product of this equation alone that lies more than 0.05 eV below this path's."], "states": {"about": "All of these are r²SCAN+rVV10's, unless a key names another method. An atom's number is its place in the cell, and a bonded neighbour is any atom within about 1.3 times the sum of the covalent radii, which at a saddle can be a mere contact. Energies count from the surface before the step, with any arriving gas far away. Stiff vibrations are the harmonic ones above 1300 cm⁻¹, of the atoms around the reacting bonds alone. An atom's moment is that within its Voronoi cell. A slab's gap and edges are those of the whole thin slab at its k-points, surface states and underside included, so they aren't the material's own. Those points omit Γ, so they can overstate even the slab's gap, and serve only to compare states. Where a molecule has no bound empty level, its LUMO is a state of its box. The dipole is the whole cell's, and is positive where its positive end is on top. Bader's charges are left out where their basins were doubtful, and on a slab with covalent bonds between like atoms, where their signs can mislead. Hirshfeld's are on another scale, and are usually several times smaller. ", "in_order": [{"state": "the surface before the step", "is": "a minimum", "lengths_Å": {"Ge52–H76": 1.54}, "stiff_vibrations_per_cm": [2055, 2156], "bonded_neighbours_Å": {"Ge52": "H76 1.54, Ge44 2.44, Ge45 2.45, Si49 2.45", "H76": "Ge52 1.54"}, "hirshfeld_charges_e": {"Ge52": 0.06, "H76": -0.06}, "gap_eV": {"r²SCAN+rVV10": 1.68, "HSE06-D3(BJ)": 2.07}, "band_edges_from_the_vacuum_eV": {"r²SCAN+rVV10": {"highest_filled": -5.06, "lowest_empty": -3.38}, "HSE06-D3(BJ)": {"highest_filled": -5.27, "lowest_empty": -3.2}}, "dipole_e_Å": 0.01}, {"state": "the arriving gas", "is": "a molecule of HO", "stiff_vibrations_per_cm": [3692], "bonded_neighbours_Å": {"O81": "H82 0.97"}, "hirshfeld_charges_e": {"O81": -0.16}, "moments_muB": {"molecule": 1.0, "O81": 0.95}, "homo_lumo_gap_eV": {"r²SCAN+rVV10": 2.33, "HSE06-D3(BJ)": 4.09}}, {"state": "the path's start", "is": "no minimum, but the point from which DFT's free relaxation began, as the potential's search placed it", "lengths_Å": {"O81–H76": 2.56, "Ge52–H76": 1.54}}, {"state": "the path's end", "is": "a minimum", "energy_eV": -2.33, "lengths_Å": {"O81–H76": 0.97, "Ge52–H76": 2.83}, "stiff_vibrations_per_cm": [1624, 2156, 3701, 3797], "bonded_neighbours_Å": {"Ge52": "Ge44 2.45, Ge45 2.46, Si49 2.46", "H76": "O81 0.97", "O81": "H82 0.96, H76 0.97"}, "hirshfeld_charges_e": {"Ge52": 0.01, "H76": 0.12, "O81": -0.28}, "moments_muB": {"cell": 1.0, "Ge52": 0.53}, "gap_eV": {"r²SCAN+rVV10": 0.85, "HSE06-D3(BJ)": 1.2}, "dipole_e_Å": 0.01}, {"state": "the surface after the step", "is": "a minimum", "stiff_vibrations_per_cm": [2158], "bonded_neighbours_Å": {"Ge52": "Ge44 2.45, Ge45 2.46, Si49 2.46"}, "hirshfeld_charges_e": {"Ge52": 0.01}, "moments_muB": {"cell": 1.0, "Ge52": 0.59}, "gap_eV": {"r²SCAN+rVV10": 0.89, "HSE06-D3(BJ)": 1.23}, "band_edges_from_the_vacuum_eV": {"r²SCAN+rVV10": {"highest_filled": -4.98, "lowest_empty": -4.09}, "HSE06-D3(BJ)": {"highest_filled": -5.14, "lowest_empty": -3.91}}, "dipole_e_Å": -0.01}, {"state": "the leaving gas", "is": "a molecule of H₂O", "lengths_Å": {"O81–H76": 0.96}, "stiff_vibrations_per_cm": [1636, 3784, 3888], "bonded_neighbours_Å": {"H76": "O81 0.96", "O81": "H76 0.96, H82 0.96"}, "hirshfeld_charges_e": {"H76": 0.15, "O81": -0.31}, "homo_lumo_gap_eV": {"r²SCAN+rVV10": 7.19, "HSE06-D3(BJ)": 7.96}}]}, "structures": {"about": "Positions in Å of the reacting groups and the atoms that hold them, with the vacuum along +z. The minima and saddles are r²SCAN+rVV10's. The slab is periodic in its plane, so two bonded atoms may be printed a cell apart.", "the path's start": "Ge44 6.83 1.44 13.96; Ge45 9.63 4.24 13.88; Si49 6.06 5.08 15.14; Ge52 7.77 3.33 15.21; H76 8.15 2.98 16.67; O81 8.15 2.47 19.18; H82 7.37 2.64 19.73", "the path's end": "Ge44 6.83 1.42 13.94; Ge45 9.64 4.24 13.86; Si49 6.05 5.10 15.12; Ge52 7.76 3.33 15.15; H76 10.11 2.98 16.70; O81 11.06 2.83 16.60; H82 11.18 1.90 16.81"}, "notes_on_the_results": {"doubts": ["Off the path, the search met a minimum at -2.47 eV in r²SCAN+rVV10, in which bonds have already changed (Si47–O81 formed). So there may be an easier way, and no value counts from it."]}, "run_times": ["search for the step's paths with the learned potential PET-MAD and D3(BJ) (82 atoms): 1,273 s on 16 vCPUs (AMD EPYC).", "starts for a second search with the learned potential PET-MAD and D3(BJ) (82 atoms): 124 s on 8 vCPUs (Intel Xeon).", "searches for saddles and their ends with a learned potential, and not DFT (82 atoms): 36 s on one shared H100.", "r²SCAN+rVV10 relaxation in VASP, with the learned potential PET-MAD choosing the steps, 9 runs (79 to 82 atoms): 362 to 8,915 s each on 32 vCPUs (AMD EPYC, Intel Xeon).", "r²SCAN+rVV10 single point in VASP, after a rough start in RPBE, 9 runs (79 to 82 atoms): 274 to 5,115 s each on 32 vCPUs (AMD EPYC, Intel Xeon).", "r²SCAN+rVV10 relaxation of a molecule in VASP, with the learned potential PET-MAD choosing the steps, 2 runs (2 to 3 atoms): 101 to 720 s each on 8 vCPUs (AMD EPYC, Intel Xeon).", "r²SCAN+rVV10 single point of a molecule in VASP, after a rough start in RPBE, 2 runs (2 to 3 atoms): 82 to 202 s each on 8 vCPUs (AMD EPYC).", "r²SCAN+rVV10 search for saddles and their ends in VASP, with the learned potential PET-MAD choosing the steps (82 atoms): 10,991 s on 32 vCPUs (AMD EPYC).", "search for the lowest product with the learned potential PET-MAD and D3(BJ) (82 atoms): 60 s on 16 vCPUs (AMD EPYC).", "first guesses at the step's saddles with the learned potential PET-MAD and D3(BJ) (82 atoms): 221 s on 16 vCPUs (AMD EPYC).", "relaxations with a learned potential, and not DFT (79 atoms): 4 s on one shared H100.", "checks of the proposed structures with the learned potential PET-MAD and D3(BJ) (82 atoms): 21 s on 8 vCPUs (AMD EPYC).", "rev-vdW-DF2 single point of a molecule in VASP, after a rough start in RPBE, 2 runs (2 to 3 atoms): 43 to 166 s each on 8 vCPUs (AMD EPYC).", "RPBE single point of a molecule in VASP, after a rough start in RPBE, 2 runs (2 to 3 atoms): 17 to 76 s each on 8 vCPUs (AMD EPYC).", "HSE06-D3(BJ) single point of a molecule in VASP, after a rough start in RPBE, 2 runs (2 to 3 atoms): 28 to 65 s each on 8 vCPUs (AMD EPYC).", "rev-vdW-DF2 single point in VASP, after a rough start in RPBE (80 atoms): 432 s on 16 vCPUs (Intel Xeon).", "RPBE single point in VASP, after a rough start in RPBE (80 atoms): 248 s on 16 vCPUs (Intel Xeon).", "HSE06-D3(BJ) single point in VASP, after a rough start in RPBE, 4 runs (79 to 82 atoms): 1,207 to 1,389 s each on 32 vCPUs (AMD EPYC).", "rev-vdW-DF2 single point in VASP, after a rough start in RPBE, 3 runs (79 to 82 atoms): 286 to 414 s each on 32 vCPUs (AMD EPYC, Intel Xeon).", "RPBE single point in VASP, after a rough start in RPBE, 3 runs (79 to 82 atoms): 185 to 316 s each on 32 vCPUs (AMD EPYC, Intel Xeon).", "r²SCAN+rVV10 force constants by finite differences in VASP, 4 runs (79 to 82 atoms): 3,958 to 11,154 s each on 32 vCPUs (AMD EPYC, Intel Xeon).", "r²SCAN+rVV10 force constants by finite differences in VASP, 2 runs (2 to 3 atoms): 435 to 886 s each on 8 vCPUs (AMD EPYC)."]}